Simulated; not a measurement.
{"formula": "C6H14F4N2O2Zr", "space_group": "P-1", "property": "electric field gradients and quadrupole couplings", "method": {"name": "r²SCAN+rVV10", "program": "dft", "known_error": "In our tests on 74 crystals, 83 quadrupole couplings of various elements lay typically 10% from the measured ones, and within 25% four times in five, though small ones can be far off."}, "notes": ["The gradients are for atoms at rest. Vzz is the tensor's principal value of largest size. A coupling is the size of eQVzz/h, for the isotope's tabulated quadrupole moment Q (Stone, IAEA, INDC(NDS)-0833, 2021). A site's number counts its element's sites in the structure's order.", "Our tests had no ²H, and no ¹⁴N in a molecule. Where water or a CH₃, NH₃ or NH₄ group turns, a measured coupling is an average, and can be far smaller.", "The remaining notes are on the crystal's structure and ground state.", "In a crystal of molecules, the gap in r²SCAN+rVV10 was typically 35 to 45% narrower than by G₀W₀ in our tests."], "caution": "Some of these results are doubtful; see the notes after them.", "structure": {"cell": {"a": 8.153, "b": 8.672, "c": 9.556, "alpha": 96.1, "beta": 114.39, "gamma": 117.7}, "sites": [["N", "2i", 0.0547, 0.4051, 0.3616], ["N", "2i", 0.2521, 0.0108, 0.2342], ["H", "2i", 0.0214, 0.165, 0.408], ["H", "2i", 0.0486, 0.547, 0.2035], ["H", "2i", 0.0183, 0.7015, 0.473], ["H", "2i", 0.0155, 0.8497, 0.2858], ["H", "2i", 0.0349, 0.0896, 0.1387], ["H", "2i", 0.2226, 0.8436, 0.6877], ["H", "2i", 0.2629, 0.8617, 0.3902], ["H", "2i", 0.257, 0.0579, 0.4551], ["H", "2i", 0.2503, 0.1848, 0.0985], ["H", "2i", 0.297, 0.6192, 0.5948], ["H", "2i", 0.3019, 0.2736, 0.2988], ["H", "2i", 0.3524, 0.6484, 0.4322], ["H", "2i", 0.3687, 0.4814, 0.521], ["H", "2i", 0.3617, 1.0032, 0.0777], ["Zr", "2i", 0.4454, 0.6464, 0.0964], ["C", "2i", 0.0495, 0.7543, 0.5961], ["C", "2i", 0.0486, 0.5791, 0.779], ["C", "2i", 0.1929, 0.9403, 0.3488], ["C", "2i", 0.2073, 0.148, 0.1891], ["C", "2i", 0.282, 0.5487, 0.484], ["C", "2i", 0.3299, 0.9451, 0.1668], ["O", "2i", 0.2452, 0.6987, 0.8871], ["O", "2i", 0.3687, 0.8258, 0.2037], ["F", "2i", 0.1619, 0.4212, 0.0325], ["F", "2i", 0.3073, 0.13, 0.8897], ["F", "2i", 0.3937, 0.4959, 0.8691], ["F", "2i", 0.413, 0.3067, 0.6643]], "relaxed_in": "r²SCAN+rVV10", "starting_structure": "a measured one from the Crystallography Open Database"}, "values": {"sites": {"N1": {"Vzz_1e21_V_per_m2": -6.72, "asymmetry": 0.07, "Vzz_axis": "at 89° to its shortest bond (to C)", "isotope": "14N", "quadrupole_coupling_size_MHz": 3.32, "highest_NQR_line_MHz": 2.55}, "N2": {"Vzz_1e21_V_per_m2": -6.3, "asymmetry": 0.08, "Vzz_axis": "at 88° to its shortest bond (to C)", "isotope": "14N", "quadrupole_coupling_size_MHz": 3.12, "highest_NQR_line_MHz": 2.4}, "H1": {"Vzz_1e21_V_per_m2": 2.76, "asymmetry": 0.09, "isotope": "2H", "quadrupole_coupling_size_MHz": 0.191, "highest_NQR_line_MHz": 0.147}, "H2": {"Vzz_1e21_V_per_m2": 2.54, "asymmetry": 0.08, "isotope": "2H", "quadrupole_coupling_size_MHz": 0.176, "highest_NQR_line_MHz": 0.135}, "H3": {"Vzz_1e21_V_per_m2": 2.77, "asymmetry": 0.09, "isotope": "2H", "quadrupole_coupling_size_MHz": 0.192, "highest_NQR_line_MHz": 0.148}, "H4": {"Vzz_1e21_V_per_m2": 2.67, "asymmetry": 0.08, "isotope": "2H", "quadrupole_coupling_size_MHz": 0.185, "highest_NQR_line_MHz": 0.142}, "H5": {"Vzz_1e21_V_per_m2": 2.69, "asymmetry": 0.06, "isotope": "2H", "quadrupole_coupling_size_MHz": 0.186, "highest_NQR_line_MHz": 0.142}, "H6": {"Vzz_1e21_V_per_m2": 2.82, "asymmetry": 0.06, "isotope": "2H", "quadrupole_coupling_size_MHz": 0.195, "highest_NQR_line_MHz": 0.149}, "H7": {"Vzz_1e21_V_per_m2": 2.82, "asymmetry": 0.07, "isotope": "2H", "quadrupole_coupling_size_MHz": 0.195, "highest_NQR_line_MHz": 0.15}, "H8": {"Vzz_1e21_V_per_m2": 2.58, "asymmetry": 0.08, "isotope": "2H", "quadrupole_coupling_size_MHz": 0.178, "highest_NQR_line_MHz": 0.138}, "H9": {"Vzz_1e21_V_per_m2": 2.7, "asymmetry": 0.07, "isotope": "2H", "quadrupole_coupling_size_MHz": 0.187, "highest_NQR_line_MHz": 0.143}, "H10": {"Vzz_1e21_V_per_m2": 2.71, "asymmetry": 0.09, "isotope": "2H", "quadrupole_coupling_size_MHz": 0.187, "highest_NQR_line_MHz": 0.144}, "H11": {"Vzz_1e21_V_per_m2": 2.79, "asymmetry": 0.07, "isotope": "2H", "quadrupole_coupling_size_MHz": 0.193, "highest_NQR_line_MHz": 0.148}, "H12": {"Vzz_1e21_V_per_m2": 2.69, "asymmetry": 0.1, "isotope": "2H", "quadrupole_coupling_size_MHz": 0.186, "highest_NQR_line_MHz": 0.144}, "H13": {"Vzz_1e21_V_per_m2": 2.68, "asymmetry": 0.1, "isotope": "2H", "quadrupole_coupling_size_MHz": 0.185, "highest_NQR_line_MHz": 0.144}, "H14": {"Vzz_1e21_V_per_m2": 2.48, "asymmetry": 0.08, "isotope": "2H", "quadrupole_coupling_size_MHz": 0.171, "highest_NQR_line_MHz": 0.132}, "Zr": {"Vzz_1e21_V_per_m2": 9.31, "asymmetry": 0.82, "isotope": "91Zr", "quadrupole_coupling_size_MHz": 39.6, "highest_NQR_line_MHz": 10.8}, "C1": {"Vzz_1e21_V_per_m2": 3.42, "asymmetry": 0.16}, "C2": {"Vzz_1e21_V_per_m2": 3.6, "asymmetry": 0.71}, "C3": {"Vzz_1e21_V_per_m2": 3.44, "asymmetry": 0.1}, "C4": {"Vzz_1e21_V_per_m2": 3.61, "asymmetry": 0.17}, "C5": {"Vzz_1e21_V_per_m2": 3.49, "asymmetry": 0.14}, "C6": {"Vzz_1e21_V_per_m2": 3.6, "asymmetry": 0.74}, "O1": {"Vzz_1e21_V_per_m2": -11.0, "asymmetry": 0.99, "isotope": "17O", "quadrupole_coupling_size_MHz": 6.81, "highest_NQR_line_MHz": 1.8}, "O2": {"Vzz_1e21_V_per_m2": -11.6, "asymmetry": 0.95, "isotope": "17O", "quadrupole_coupling_size_MHz": 7.2, "highest_NQR_line_MHz": 1.92}, "F1": {"Vzz_1e21_V_per_m2": 1.58, "asymmetry": 0.45}, "F2": {"Vzz_1e21_V_per_m2": 1.62, "asymmetry": 0.63}, "F3": {"Vzz_1e21_V_per_m2": 4.62, "asymmetry": 0.11}, "F4": {"Vzz_1e21_V_per_m2": -4.43, "asymmetry": 0.96}}}, "ground_state": {"method": "r²SCAN+rVV10", "program": "dft", "energy_above_hull_meV_per_atom": 140, "magnetic_order": "none"}, "notes_on_the_results": {"notes": ["By Löwdin's projections, N1's p orbital along the axis of Vzz holds 1.51 electrons, and the two across it 1.18 each on average; N2's p orbital along the axis of Vzz holds 1.49 electrons, and the two across it 1.19 each on average. These counts move charge from anions to cations, so they compare only between sites with like neighbours, and to about 0.03 electron. In our tests such counts followed large changes of a gradient, but not always those of about 10%.", "Where the asymmetry is near 1, Vzz's sign and axis say little.", "The remaining notes are on the crystal's structure and ground state.", "Its volume ends 7% smaller than in the measured structure from which it began. The calculation leaves out thermal and zero-point expansion."]}, "run_times": {"this_property": ["r²SCAN+rVV10 single point with electric field gradients (58 atoms, 80 k-points): 23 s on 16 vCPUs (AMD EPYC).", "r²SCAN+rVV10 single point (58 atoms, 80 k-points): 33 s on 16 vCPUs (AMD EPYC).", "Together these used 15 vCPU-minutes."]}}